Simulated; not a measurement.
{"formula": "CaPrO(BO3)", "space_group": "Pnma", "property": "effective masses", "method": {"name": "r²SCAN without spin–orbit coupling or phonons, as the bare bands' conductivity masses, averaged over each edge's carriers at 300 K", "program": "Our DFT code and BoltzTraP2 26.3.1", "known_error": "We have no test with 4f electrons in the core, and in our tests against HSE06 with spin–orbit coupling, r²SCAN's mean masses were 8% off for the electrons of 12 semiconductors and 13% off for the holes of nine, which were mostly too light."}, "notes": ["A carrier's mass is the harmonic mean over directions.", "The distance to the next band is the least at one k-point, among the states within 0.1 eV of the edge.", "Real 4f levels, which are left out, can lie within the gap, and then take the place of a band edge.", "The remaining notes are on the crystal's structure and ground state.", "Pr is calculated as trivalent, with its 4f electrons held in the core, so their moment and levels are left out. Its PAW file is pslibrary's, regenerated with an added f projector that was set by agreement with VASP.", "Pr's filled 4f level can really lie above the anions' bands, and narrow the gap greatly.", "The gap in r²SCAN is usually too narrow, unless a real 4f level lies inside it."], "structure": {"cell": {"a": 10.588, "b": 3.749, "c": 9.992}, "sites": [["Ca", "4c", 0.0791, 0.25, 0.185], ["Pr", "4c", 0.1234, 0.25, 0.5857], ["B", "4c", 0.1924, 0.25, 0.8708], ["O", "4c", 0.0648, 0.25, 0.837], ["O", "4c", 0.2282, 0.25, 0.0041], ["O", "4c", 0.2816, 0.25, 0.7681], ["O", "4c", 0.5009, 0.25, 0.1116]], "relaxed_in": "r²SCAN", "starting_structure": "a guess, made by putting other elements into another crystal's structure, and relaxing or resizing it with learned potentials"}, "values": {"electron_mass_mₑ": 0.63, "electron_masses_by_direction_mₑ": {"along b": 0.43, "along c": 0.73, "along a": 0.91}, "electron_density_of_states_mass_mₑ": 0.63, "effective_density_of_conduction_states_at_300_K_per_cm3": 1.3e+19, "conduction_bottom_at": "Γ", "distance_to_the_next_conduction_band_eV": 0.27, "hole_mass_mₑ": 1.9, "hole_masses_by_direction_mₑ": {"along c": 1.0, "along a": 2.1, "along b": 5.3}, "hole_density_of_states_mass_mₑ": 2.1, "effective_density_of_valence_states_at_300_K_per_cm3": 7.6e+19, "valence_top_at": "Γ", "distance_to_the_next_valence_band_eV": 0.15}, "ground_state": {"method": "r²SCAN", "program": "our DFT code", "energy_above_hull_meV_per_atom": 21, "magnetic_order_without_4f_moments": "none"}, "run_times": {"this_property": ["Our DFT code, r²SCAN single point with band energies, 6 runs (28 atoms, 24 k-points): from 20 s (bands at 36 k-points) to 41 s (bands at 320 k-points) on 16 vCPUs (Intel Xeon), summing to 2.9 min.", "BoltzTraP2, band interpolation and Boltzmann transport (28 atoms, 10 bands, 443 irreducible k-points): 11 s on 4 vCPUs (AMD EPYC).", "Together these used 47 vCPU-minutes."]}}